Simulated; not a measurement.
{"formula": "FrAg2Br3", "space_group": "Cmcm", "property": "spin–orbit splittings at the band edges", "method": {"name": "r²SCAN with spin–orbit coupling", "program": "dft", "known_error": "In our tests on 11 semiconductors with no atom heavier than tellurium, r²SCAN's split-off energies were typically 5% under the measured ones (in Carrier and Wei, arXiv:cond-mat/0403409), while its gaps are usually too narrow, and its spin splittings have had only one test against measurement (Sakano et al., arXiv:1205.3005)."}, "notes": ["The bands, and so the gap, were made self-consistent with spin–orbit coupling, with no atom moved.", "The crystal has an inversion, which with time reversal keeps every level twofold, so no band's spins are split.", "The remaining notes are on the crystal's structure and ground state.", "Nearly all the compounds of Fr from which the hull is built are copies of like elements' compounds, so a missing competing phase is likelier than usual.", "r²SCAN+rVV10 puts Cu's and Ag's filled d levels too high, so such a compound's gap is typically 1 to 2 eV too narrow, and can close."], "caution": "Some of these results are doubtful; see the notes after them.", "structure": {"cell": {"a": 10.528, "b": 12.757, "c": 5.921}, "sites": [["Fr", "4c", 0, 0.1866, 0.25], ["Ag", "8e", 0.3305, 0, 0], ["Br", "4c", 0, 0.6223, 0.25], ["Br", "8g", 0.2046, 0.8626, 0.25]], "relaxed_in": "r²SCAN+rVV10", "starting_structure": "a guess, made by putting other elements into another crystal's structure, with its cell estimated from like compounds, by learned potentials and a fit to DFT's volumes"}, "values": {"r²SCAN_gap_without_the_coupling_eV": 2.44, "r²SCAN_gap_with_the_coupling_eV": 2.36, "valence_top_at": "Γ", "conduction_bottom_at": "Γ", "valence_spin_splitting_meV": 0, "valence_spin_splitting_coefficient_α_eV_Å": 0, "conduction_spin_splitting_meV": 0, "conduction_spin_splitting_coefficient_α_eV_Å": 0}, "ground_state": {"method": "r²SCAN+rVV10", "program": "dft", "energy_above_hull_meV_per_atom": 19, "magnetic_order": "none"}, "notes_on_the_results": {"notes": ["Without the coupling, the valence edge at Γ has three levels within 190 meV. With it, the second pair of levels there lies 99 meV lower than the first, and the third 351 meV lower. The closest fit to one threefold level has a split-off energy of 265 meV. That doesn't count as a value, since without the coupling another level lies only 276 meV beyond them, and may be among those pairs.", "Without the coupling, the conduction edge isn't a threefold level that lies clear of the other bands, so it gets no split-off energy."]}, "run_times": {"this_property": ["r²SCAN single point, 2 runs (12 atoms): 27 s (32 k-points) and 47 s (120 k-points) on 4 vCPUs (Intel Xeon).", "r²SCAN single point with band energies, 2 runs (12 atoms, 32 k-points): 15 s (bands at 4 k-points) and 24 s (bands at 33 k-points) on 4 vCPUs (Intel Xeon).", "r²SCAN+SOC single point with band energies (12 atoms, 32 k-points, with a search for the band edges over many further k-points): 1.7 min on 16 vCPUs (AMD EPYC).", "Together these used 35 vCPU-minutes."]}}